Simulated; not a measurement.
{"material": "amorphous Ge₃₃Sb₂₀Se₄₇", "family": "infrared chalcogenide glasses", "design": {"base": "Se", "second": "Sb", "second_percent": 20, "third": "Ge", "third_percent": 33, "fourth": null, "fourth_percent": 0}, "nominal_atomic_percent": {"Ge": 33.0, "Sb": 20.0, "Se": 47.0}, "method": "A learned potential (a NEP) cooled 6 melts of about 100 atoms (starting temperature 1200 K) at 0.7 K/ps, under 0.3 GPa, and another, PET-MAD, annealed them. r²SCAN+rVV10 then relaxed each glass's atoms and volume at 0 K. The melts were cooled under a load, which was chosen to bring six trial glasses near their measured densities. So fast a quench leaves more disorder than a real glass has, and the composition may really crystallise or unmix. VASP then calculated the cells in r²SCAN+rVV10 at one k-point, without spin. A cell counts as relaxed if no force is over 0.15 eV/Å. A learned potential proposes how the ions follow a strain or a field, and directions in which it slides are pinned. That can leave one cell's modulus a fifth too high. The moduli are Voigt's averages, an upper bound. Neighbours are counted within 0.4 Å of the sum of their covalent radii but not across four-membered rings, and their means are over the atoms. The mean bond length averages each kind of bond's median. The formation energy is from the elements' crystals and molecules, whose runs had their own cutoff and k-meshes, with no correction. The electrons' responses are plain r²SCAN's. The spectrum is of independent electrons on a finer mesh, with the empty bands raised by HSE06's shift. Tauc's line is fitted where α is 100,000 to 400,000 per cm. The index is at 1550 nm, from that spectrum alone. The index leaves out the defects' absorption, below the Tauc gap or under 0.25 eV in r²SCAN. A nearly gapless cell's index can be a fifth from the others'.", "check_against_measurements": {"summary": "Against measurements on chalcogenide films and glasses, this method's mean error, and its root-mean-square error in a change, were: density 3% low and 4% (32 cases, and 1 with no value); Young's modulus 14% low and 20% (32 cases); index 7% high and 11% (18 cases); dielectric constant κ 4% high and 24% (8 cases, and 2 with no value); Tauc gap 22% low and 29% (27 cases). Over amorphous materials of all sorts, they were 1% high and 2% for 50 bond lengths, and 1% high and 13% for 53 coordination numbers. Between like materials the Tauc gap did no better than predicting no change. There were too few cases to judge dielectric constant κ. No formation energy or thermal conductivity was compared.", "properties": {"density": {"bar": "met", "least_change_taken_as_resolved": "10%"}, "Young's modulus": {"bar": "missed, with an error in a change of 20%, against a bar of 13% and 44% for predicting no change", "least_change_taken_as_resolved": "22%"}, "refractive index": {"bar": "missed, with an error in a change of 11%, against a bar of 3.5% and 22% for predicting no change", "least_change_taken_as_resolved": "13%"}, "mean bond length": {"bar": "missed, with an error in a change of 2.7% among films, against a bar of 2% and 22% for predicting no change", "least_change_taken_as_resolved": "4%"}, "mean coordination number": {"bar": "missed, with an error in a change of 13% (15% among films), against a bar of 10% and 69% for predicting no change", "least_change_taken_as_resolved": "17%"}}, "failed": {"Tauc gap, between like materials": "an error in a change of 29%, against a bar of 9% and 24% for predicting no change"}}, "remarks": ["Tauc's line is fitted to the cells' mean r²SCAN spectrum of independent electrons, raised by that much, where α is 100,000 to 400,000 cm⁻¹."], "density_g_per_cm3": {"mean": 5.067, "standard_error": 0.036, "cells": 6}, "youngs_modulus_gpa": {"mean": 26.788, "standard_error": 0.702, "cells": 6}, "refractive_index": {"mean": 3.877, "standard_error": 0.154, "cells": 4}, "static_dielectric_constant": {"mean": 25.774, "standard_error": 2.835, "cells": 4}, "tauc_gap_ev": {"mean": 0.797, "standard_error": 0.067, "cells": 4}, "mean_coordination": {"mean": 2.92, "standard_error": 0.007, "cells": 6}, "mean_bond_length_angstrom": {"mean": 2.568, "standard_error": 0.01, "cells": 6}, "formation_energy_ev_per_atom": {"mean": -0.099, "standard_error": 0.001, "cells": 6}, "reuss_lower_bound_on_youngs_modulus_gpa": 24.526, "neighbours": {"Ge": {"Ge": {"number": 0.828, "median_distance_angstrom": 2.53}, "Sb": {"number": 0.394, "median_distance_angstrom": 2.707}, "Se": {"number": 2.384, "median_distance_angstrom": 2.473}}, "Sb": {"Ge": {"number": 0.65, "median_distance_angstrom": 2.707}, "Sb": {"number": 0.95, "median_distance_angstrom": 2.919}, "Se": {"number": 1.558, "median_distance_angstrom": 2.663}}, "Se": {"Ge": {"number": 1.674, "median_distance_angstrom": 2.473}, "Sb": {"number": 0.663, "median_distance_angstrom": 2.663}}}, "spectrum": {"note": "Near and below the gap it includes the defect states that so fast a quench leaves.", "photon_energy_ev": [0.3, 0.8, 1.3, 1.8, 2.3, 2.8, 3.3, 3.8], "epsilon_2": [0.0, 1.647, 4.071, 7.821, 10.259, 12.198, 13.385, 13.565]}, "notes_on_the_results": {"remarks": ["HSE06's highest filled and lowest empty levels at Γ, which may be a defect's, lie 0.71, 0.67, 1.26, 1.17 eV apart in the cells. It puts the six levels on each side of the gap 0.34 eV further apart, on average, than r²SCAN does.", "The cells' own indices are 4.269, 3.859, 3.539, 3.828, and those cells' mean density is 5.057 g/cm³.", "These cells' mean spectrum absorbs at the index's wavelength (α is about 20,000 cm⁻¹), so that figure is the real part."]}, "run_times": ["melt and quench on a learned NEP in LAMMPS, and an anneal on PET-MAD-S 1.6, 6 runs (100 atoms): 864 to 956 s each on 4 vCPUs (Intel Xeon).", "r²SCAN+rVV10 relaxation in VASP, 6 runs (100 atoms): 684 to 1,559 s each on 16 vCPUs (AMD EPYC).", "r²SCAN response to a field in VASP, 4 runs (100 atoms): 1,944 to 3,808 s each on 16 vCPUs (AMD EPYC).", "r²SCAN+rVV10 force constants in VASP, 4 runs (100 atoms): 450 to 695 s each on 16 vCPUs (AMD EPYC, Intel Xeon).", "r²SCAN+rVV10 elastic constants in VASP, 6 runs (100 atoms): 667 to 1,242 s each on 16 vCPUs (AMD EPYC, Intel Xeon).", "HSE06 levels in VASP, 4 runs (100 atoms): 142 to 264 s each on 16 vCPUs (AMD EPYC, Intel Xeon).", "r²SCAN optical spectrum in VASP, 4 runs (100 atoms): 321 to 595 s each on 16 vCPUs (AMD EPYC, Intel Xeon)."]}